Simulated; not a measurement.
{"material": "amorphous Si₆₅B₂₉Y₆ oxynitride with 38% N", "nominal_atomic_percent": {"B": 11.45, "N": 23.0, "O": 37.53, "Si": 25.66, "Y": 2.37}, "how_its_cells_were_made": "The learned potential PET-MAD-S 1.6 cooled 6 melts of about 100 atoms (starting temperature 3700 to 4100 K) at 100 to 110 K/ps, with its pressure corrected to DFT's, to 45% of their starting temperature, and then to 300 K in a few ps. VASP, in r²SCAN+rVV10 without spin, then relaxed each glass's atoms and volume at 0 K. Springs kept the hot anions from pairing. So fast a quench leaves more disorder than a real glass has, and the composition may really crystallise or unmix.", "caution": "Some of these results are doubtful; see the notes after them.", "cell": "Number 5 of 6. One cell's values scatter about the glass's.", "atoms_in_the_cell": {"B": 11, "N": 23, "O": 37, "Si": 26, "Y": 2}, "structure": {"method": "A learned potential's quench, last relaxed in r²SCAN+rVV10 by our DFT code.", "cubic_cell_side_angstrom": 10.706, "positions_angstrom": {"B": [[10.35, 4.38, 3.46], [4.39, 6.52, 2.26], [0.29, 7.28, 6.24], [6.77, 10.32, 0.07], [10.44, 3.06, 7.87], [2.81, 5.01, 1.29], [8.84, 2.04, 6.39], [2.45, 2.62, 1.17], [2.62, 2.41, 5.01], [10.22, 5.54, 1.3], [4.18, 2.28, 8.11]], "N": [[7.28, 0.73, 0.86], [9.7, 3.47, 4.11], [8.43, 6.84, 9.41], [9.93, 10.11, 8.3], [3.34, 3.39, 8.45], [9.88, 6.73, 7.02], [0.54, 4.24, 8.06], [8.13, 1.14, 3.56], [5.32, 9.76, 0.29], [7.7, 8.65, 7.44], [2.93, 5.29, 10.6], [2.23, 3.1, 6.0], [1.45, 6.4, 6.5], [0.11, 5.36, 2.62], [0.71, 6.78, 9.34], [9.68, 0.96, 5.95], [6.65, 9.51, 2.78], [3.29, 6.28, 8.39], [9.9, 7.01, 1.17], [1.66, 10.37, 7.01], [0.6, 1.93, 7.96], [7.12, 5.9, 7.16], [7.63, 9.45, 10.01]], "O": [[3.05, 1.74, 3.97], [4.7, 3.58, 3.49], [3.17, 5.97, 2.22], [6.82, 7.59, 1.05], [2.1, 9.95, 4.27], [7.37, 0.54, 8.21], [7.46, 2.11, 6.13], [5.44, 4.59, 9.5], [8.27, 2.65, 9.85], [5.55, 5.74, 2.31], [5.66, 7.64, 9.45], [2.33, 3.85, 1.78], [4.42, 6.04, 6.05], [4.55, 7.87, 2.31], [7.25, 3.7, 2.85], [1.8, 10.63, 9.77], [5.51, 1.15, 3.04], [3.83, 9.4, 8.55], [0.46, 8.48, 5.63], [3.14, 8.0, 10.52], [1.32, 10.49, 1.65], [9.18, 3.04, 7.3], [10.04, 4.95, 0.09], [3.16, 8.29, 6.12], [9.17, 2.61, 1.6], [6.46, 5.45, 4.59], [8.17, 9.54, 4.96], [6.0, 10.52, 6.17], [3.63, 1.96, 1.45], [9.41, 7.28, 3.87], [10.29, 10.26, 3.6], [1.46, 2.11, 0.44], [5.52, 2.32, 7.66], [10.02, 0.7, 0.11], [6.26, 7.84, 5.36], [1.04, 8.14, 2.81], [3.63, 1.06, 8.07]], "Si": [[8.34, 9.91, 8.5], [1.83, 3.13, 7.62], [5.98, 4.53, 3.33], [0.92, 0.58, 0.27], [0.06, 0.39, 7.32], [4.48, 8.71, 9.86], [6.03, 6.26, 5.96], [9.11, 0.13, 4.54], [2.65, 10.52, 8.39], [5.69, 8.8, 1.64], [3.89, 4.84, 9.22], [10.52, 7.11, 2.75], [8.7, 1.68, 0.34], [7.15, 7.81, 10.14], [6.5, 1.12, 7.01], [8.58, 2.74, 3.09], [6.9, 0.45, 2.56], [1.91, 9.27, 5.74], [6.98, 9.19, 6.03], [9.94, 6.58, 10.23], [0.48, 5.89, 7.82], [8.29, 7.03, 7.62], [2.39, 6.73, 9.8], [4.27, 2.11, 2.94], [3.11, 6.76, 6.74], [1.03, 9.76, 3.06]], "Y": [[7.2, 3.95, 8.56], [7.44, 7.51, 3.36]]}}, "density": {"method": "The volume that VASP's r²SCAN+rVV10 gave after the learned potential's quench.", "known_error": "It was 4% from the measured density (root mean square) in 45 oxide glasses and dense films.", "g_per_cm3": 2.63}, "thermal_conductivity": {"method": "Calculated by the harmonic theory of Allen and Feldman, in r²SCAN+rVV10 without spin, by our plane-wave PAW DFT code. That relaxed the cell's atoms again at its volume, to 0.003 eV/Å, and found its force constants by perturbation theory, at 500 eV and Γ. They were interpolated to 4×4×4 wavevectors, with the long-ranged forces of the Born charges. A mode's diffusivity sums its couplings to the others by the heat flux, and we gave that sum's delta function a Gaussian's standard deviation of 1.7 meV, which is four spacings of the lower half of the modes. The modes have Bose–Einstein statistics, and the structure is frozen at every temperature. Anharmonicity, the long free paths of sound waves, any electrons' heat and a film's interfaces are left out.", "known_error": "It usually reads low, and it failed its check on films. For about 55 bulk oxide glasses at room temperature, it gave a median 0.8 of the measured value, and 0.65 to 1.1 for eight in ten. About a quarter of those were measured as diffusivities, which we multiplied by our own heat capacities. For 19 oxide and nitride films the median was 0.8 too, but that range was 0.5 to 1.6, and it predicted the changes between one laboratory's films no better than assuming none. In–Zn and In–Ga–Zn oxides read 0.45 to 0.75, and no oxide of Hf or Zr could be checked. Other temperatures are nearly unchecked, and the cold values can be much lower still, as Si₃N₄'s was at 100 K.", "at_300_k_w_per_m_k": 0.849, "along_x_y_and_z_at_300_k_w_per_m_k": [0.88, 0.931, 0.734], "by_temperature_w_per_m_k": {"100 K": 0.369, "150 K": 0.541, "200 K": 0.672, "250 K": 0.772, "300 K": 0.849, "400 K": 0.956, "500 K": 1.02, "600 K": 1.07}}, "dielectric_response": {"method": "Perturbation theory in r²SCAN+rVV10 by our DFT code, on a shifted 2×2×2 mesh, with the ions' part from the harmonic modes at Γ. One soft mode can dominate that part in a cell.", "known_error": "These weren't themselves checked against measurements. In 356 oxide cells both constants were a median 2% above those of a method in VASP, whose static constant erred by about 25% against measured oxides. That one was 1.6 to 1.8 times too high for five of nine films with much La or Zr, and only 0.4 to 0.6 of the four highest measured constants, those of Nb₂O₅, SrTa₂O₆, LaLuO₃ and a bismuth borate.", "electronic_dielectric_constant": 2.88, "static_dielectric_constant": 6.0, "mean_born_charges_e": {"B": 1.99, "N": -2.08, "O": -1.76, "Si": 3.22, "Y": 3.68}}, "notes_on_the_results": {"caution": ["In this cell, as last relaxed in r²SCAN+rVV10 by our DFT code, boron has only two neighbours within 2 Å at 2 of 11 sites. The learned potential's fast quench often leaves such atoms, which a real glass needn't have. In r²SCAN+rVV10, cells with them typically have a harmonic mode at 1,800 to 2,100 cm⁻¹, which cells without them lack."]}, "run_times": ["r²SCAN+rVV10 relaxation, perturbation theory with a field and Allen–Feldman sums in our DFT code (99 atoms): 373 s on 16 vCPUs (AMD EPYC)."]}